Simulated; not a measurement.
{"title": "Ordered monolayers of R–COOH (R = phenyl) on bare monoclinic WO₃(001)", "method": "Plane-wave PAW DFT in VASP 6.6.1, at 0 K with no vibrations. rev-vdW-DF2 relaxed the structures, and r²SCAN+rVV10, optB88-vdW and BEEF-vdW are single points on those. The three vdW-DFs use VASP's recommended PAW datasets at 500 eV, and r²SCAN+rVV10 harder ones at 600 eV. The single points have real-space projectors, a dipole correction and on a metal a finer mesh of k-points than the relaxations. Smearing is Gaussian, of 0.15 eV on a metal and otherwise 0.03, and energies are extrapolated to none. At each density, rigid molecules with extended chains were packed from random starts, the learned potential PET-MAD-S with D3 relaxed and varied the best of those, and DFT relaxed the lowest few. The free molecule is the lowest of up to four conformers, with its chain extended. A second search on the potential began from the lowest arrangements of the heads and their protons that it had found with ethyl tails.", "known_errors": "This kind of calculation missed our marks against measured monolayers, each of which was compared at its measured density, or else at the one with the lowest energy per molecule. For 33 layers the change of work function was off by 0.5 to 0.6 eV (69 to 87%, by the functional), mostly too negative, which is about as poor as guessing one value. Only 8 of those were measured from a clean face, and there rev-vdW-DF2 was off by 0.4 eV (56%). The tilts of 22 were off by 23° (109%), mostly too large. The thicknesses of 13 were off by 18%, and the densities of 18 by 19%, both mostly too small. The energies are unchecked. A second, harder search of 55 random layers found a packing over 0.1 eV lower for 3 of them, by up to 0.3 eV (16%). It moved their changes of work function, which depend strongly on the packing, by about 0.14 eV (12%) on average, and by up to 1.6 eV. Finer k-points moved 16 layers' energies by at most 0.02 eV (0.3% on average). The layer is a perfect crystal with at most three molecules in its cell, on a flat face. So small a cell can space the heads unevenly, which overstates a layer's crowding. A real layer has disordered chains, domains and pinholes, and may rebuild the face, as thiolates do on Cu, Ag and Au by binding adatoms. The search started from the stated form of the head, with acidic protons free to move, so another form may be lower. No barrier to forming the layer, or to its falling apart, was calculated. The energies leave out the entropy that a gas loses on binding, and any solvent, so they don't by themselves say which density forms. ", "face": {"name": "bare monoclinic WO₃(001)", "made": "The slab was cut from the bulk crystal, with 4 layers of octahedra, of which the lowest 2 are held. Half of the outer W keep their upright O. Its back is bare and relaxed. It keeps the lattice constants of r²SCAN+rVV10, and was relaxed again in each layer's own cell.", "caveat": "The crystal's relaxed lattice is up to 2.5% from the measured one (Acta Cryst. B 25, 1420), and the slab's W planes lie 3 to 4% further apart than in that relaxed crystal."}, "molecule": {"formula": "C₇H₆O₂", "smiles": "OC(=O)c1ccccc1", "R": "phenyl"}, "equation": "R–COOH → RCOO* + H*", "notation": "* marks what is on the face, and a negative energy is downhill from the clean face and the gas. The H* is on one of the face's anions. A tilt is from the face's normal, and the thickness runs from the clean face's highest atom to each molecule's highest, both other than H, and is averaged over the cell's molecules. The change of work function is that of the vacuum level over the face, against that under the slab. It leaves out band bending.", "layers": [{"molecules_per_nm²": 3.69, "area_per_molecule_Å²": 27.1, "molecules_in_the_cell": 2, "k_points": "2×2", "energy_of_the_equation_per_molecule_eV": {"rev-vdW-DF2": -1.52, "r²SCAN+rVV10": -1.68, "optB88-vdW": -1.77, "BEEF-vdW": -1.02}, "energy_per_area_in_rev-vdW-DF2_eV_per_nm²": -5.6, "change_of_work_function_eV": {"rev-vdW-DF2": -2.35, "r²SCAN+rVV10": -2.39, "optB88-vdW": -2.37, "BEEF-vdW": -2.34}, "tilt_of_each_tail_degrees": [30, 51], "thickness_Å": 4.3, "each_molecule's_bonds_to_the_face_Å": ["O–W 2.29", "O–W 2.24"], "packings_relaxed_with_the_potential": 411, "DFT's_other_packings_above_it_eV_per_molecule": [0.02, 0.36], "doubts": ["Some of these results are doubtful; see the notes after them."], "notes_on_the_results": {"doubts": ["Protons moved as it relaxed. In each cell the molecules have given none to the face, where by the equation they give 2. The values are of the relaxed structure."]}}, {"molecules_per_nm²": 1.84, "area_per_molecule_Å²": 54.2, "molecules_in_the_cell": 1, "k_points": "2×2", "energy_of_the_equation_per_molecule_eV": {"rev-vdW-DF2": -1.39, "r²SCAN+rVV10": -1.53, "optB88-vdW": -1.58, "BEEF-vdW": -0.93}, "energy_per_area_in_rev-vdW-DF2_eV_per_nm²": -2.6, "change_of_work_function_eV": {"rev-vdW-DF2": -1.77, "r²SCAN+rVV10": -1.8, "optB88-vdW": -1.78, "BEEF-vdW": -1.75}, "tilt_of_each_tail_degrees": [56], "thickness_Å": 4.0, "each_molecule's_bonds_to_the_face_Å": ["O–W 2.21"], "packings_relaxed_with_the_potential": 207, "DFT's_other_packings_above_it_eV_per_molecule": [0.06, 0.06], "doubts": ["Some of these results are doubtful; see the notes after them."], "notes_on_the_results": {"doubts": ["Protons moved as it relaxed. In each cell the molecules have given none to the face, where by the equation they give 1. The values are of the relaxed structure."]}}], "between_the_densities": {"molecules_per_nm²_with_the_lowest_energy_per_molecule": {"rev-vdW-DF2": 3.69, "r²SCAN+rVV10": 3.69, "optB88-vdW": 3.69, "BEEF-vdW": 3.69}, "one_density_is_within_0.05_eV_of_the_lowest_in_every_method": true, "energy_of_each_added_molecule_eV": {"from 1.84 to 3.69 per nm²": {"rev-vdW-DF2": -1.7, "r²SCAN+rVV10": -1.8, "optB88-vdW": -2.0, "BEEF-vdW": -1.1}}, "note": "An added molecule's energy is a small difference between two layers, which magnifies their errors several times."}, "structure_of_one_layer": {"molecules_per_nm²": 3.69, "cell_Å": [[5.187, 5.208, 0.0], [-5.229, 5.208, 0.0], [0.0, 0.0, 42.0]], "atoms_Å": ["O -0.80 6.32 1.00 held", "O -1.10 1.44 1.01 held", "O 2.88 4.85 2.70 held", "O -2.56 7.49 2.78 held", "O -4.86 5.13 2.78 held", "W 4.05 6.33 2.66 held", "W -1.08 6.26 2.66 held", "O -2.29 4.81 2.75 held", "O 0.05 7.77 3.19 held", "W -3.74 3.76 3.41 held", "W 1.56 3.66 3.41 held", "O 0.37 5.11 3.17 held", "O 2.63 7.51 3.17 held", "O 0.11 2.53 3.24 held", "O 4.07 5.95 4.96 held", "O -1.42 6.23 4.98 held", "O 1.92 3.69 5.10 held", "O -3.69 4.07 5.10 held", "O 0.40 7.39 6.67 held", "O -2.21 2.54 6.73 held", "O 0.05 4.71 6.72 held", "W -1.01 6.20 6.66 held", "W -1.07 1.10 6.66 held", "O 0.46 2.13 6.73 held", "O 2.63 5.15 7.22 held", "W 1.60 3.62 7.29 held", "W -3.71 3.69 7.29 held", "O -0.02 9.96 7.22 held", "O -2.19 7.70 7.23 held", "O -2.53 5.11 7.28 held", "O -0.68 6.24 8.86 held", "O -0.98 1.37 8.87 held", "O 1.51 8.44 9.00", "O 1.18 3.59 9.01", "O 3.11 4.65 10.54", "O -2.57 7.26 10.61", "O -4.63 5.11 10.62", "W 4.23 6.14 10.59", "W -1.04 6.20 10.59", "O -2.03 4.60 10.63", "O 0.02 7.74 11.12", "W 1.61 8.74 11.15", "W 1.57 3.60 11.16", "O 0.53 5.15 11.14", "O 2.68 7.22 11.13", "O 0.08 2.47 11.21", "O 4.24 5.72 12.77", "O -1.38 6.16 12.78", "O 2.03 3.56 12.86", "O -3.50 3.91 12.88", "O 0.60 7.18 14.43", "O -1.93 2.42 14.51", "O 0.10 4.56 14.52", "W -0.95 6.16 14.50", "W 4.31 5.99 14.51", "O 0.66 1.91 14.53", "O 2.72 5.06 15.03", "W 1.59 3.51 15.05", "W 1.77 8.66 15.02", "O 0.13 9.71 14.99", "O -1.98 7.67 15.08", "O -2.42 5.03 15.13", "O 1.75 8.22 16.72", "O 1.28 3.42 16.75", "O -1.07 8.07 17.58", "C -0.42 6.92 17.66", "O -0.40 6.08 16.72", "C 0.27 6.67 18.94", "C 0.27 7.65 19.94", "C 0.93 7.40 21.14", "C 1.58 6.17 21.35", "C 1.57 5.20 20.34", "C 0.92 5.45 19.14", "H -0.22 8.61 19.77", "H 0.95 8.16 21.92", "H 2.09 5.98 22.29", "H 2.08 4.24 20.50", "H 0.92 4.70 18.34", "O -1.68 2.34 18.41", "C -0.74 1.56 17.90", "O -0.76 1.17 16.71", "C 0.32 1.17 18.84", "C 0.21 1.48 20.21", "C 1.23 1.10 21.09", "C 2.35 0.42 20.60", "C 2.46 0.11 19.25", "C 1.45 0.50 18.36", "H -0.68 2.00 20.57", "H 1.15 1.34 22.15", "H 3.15 0.13 21.29", "H 3.32 -0.43 18.88", "H 1.53 0.29 17.30", "H 2.78 7.77 17.72", "H 3.76 2.91 16.66"]}, "run_times": ["rev-vdW-DF2 relaxation of a molecule in VASP, with the learned potential PET-MAD-S choosing the steps (15 atoms): 346 s on 32 vCPUs (AMD EPYC).", "single points of a molecule in VASP, in rev-vdW-DF2, optB88-vdW, BEEF-vdW (15 atoms): 244 s on 32 vCPUs (AMD EPYC).", "single points of a molecule in VASP, in r²SCAN+rVV10 (15 atoms): 182 s on 32 vCPUs (AMD EPYC).", "search over packings with the learned potential PET-MAD-S and D3, 6 runs (86 to 94 atoms): 781 to 1,752 s each on 32 vCPUs (AMD EPYC, Intel Xeon).", "rev-vdW-DF2 relaxation in VASP, with the learned potential PET-MAD-S choosing the steps, 9 runs (64 to 94 atoms): 776 to 7,405 s each on 32 vCPUs (AMD EPYC, Intel Xeon).", "single points in VASP, in rev-vdW-DF2, optB88-vdW, BEEF-vdW, 3 runs (64 to 94 atoms): 479 to 713 s each on 32 vCPUs (AMD EPYC, Intel Xeon).", "single points in VASP, in r²SCAN+rVV10, 3 runs (64 to 94 atoms): 677 to 1,225 s each on 32 vCPUs (AMD EPYC, Intel Xeon).", "single points in VASP, in rev-vdW-DF2, with spin, 2 runs (79 to 94 atoms): 464 to 638 s each on 32 vCPUs (AMD EPYC).", "search over packings with the learned potential PET-MAD-S and D3, 6 runs (75 to 79 atoms): 401 to 1,006 s each on 16 vCPUs (AMD EPYC, Intel Xeon)."]}